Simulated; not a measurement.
{"step": "CH2C(O)CHC(CH2)O* → CH2C(O)CHC(CH)O* + H*", "face": "Rh(211)", "about": "Part of a network of reactions for the thermal atomic layer deposition of Rh on itself. The slab was cut from the crystal at rev-vdW-DF2's lattice (a = 3.811 Å), and is 8.4 Å thick, with its lowest 50% of atoms held. It has (111) terraces three atoms wide, between (100) steps. In rev-vdW-DF2's tests of this slab with Cl, CO and an adatom, a finer k-mesh than the energies' moved an energy of adsorption by up to 0.02 eV (1.3%), a wider cell (where the site was the same) by 0.006 eV (0.4%), and more held layers by 0.03 eV (1.7%), where the percentages are of those energies' mean size. The clean slab has no moment in rev-vdW-DF2, but r²SCAN+rVV10 has a magnetic state that is 2 meV an atom lower, which isn't used.", "method": "Plane-wave PAW DFT in our DFT code. rev-vdW-DF2 made the structures and vibrations, from starts that learned potentials proposed, and r²SCAN+rVV10, optB88-vdW and RPBE are single points on those structures. optB88-vdW is close kin to rev-vdW-DF2, so their agreement shows little, and RPBE has no dispersion, so it binds large fragments too weakly. A star marks what is adsorbed. Each fragment is alone in its cell on a clean face, where a film that grows is crowded and rough. Energies are electronic, with no zero-point energy unless they say so. The slab is Rh72, with its lowest 36 atoms held, in a cell of 1.07 nm² by 25 Å, with a dipole correction. Its k-mesh is 2×2 shifted for structures and 3×3 for energies, which are extrapolated from a Gaussian smearing of 0.2 eV. Each energy had a search for lower electronic states. rev-vdW-DF2's also tested for a magnet, and the other methods have spin only where it found one. Wavenumbers are with the slab held still, so by the reduced mass the stretch of a bond to one of its atoms is too low, by up to about half where that atom is much the lighter. Reactants and products are each at their lowest found, and apart, from runs that aren't among those timed here. Atoms count as bonded within 1.22 times the sum of their covalent radii plus 0.1 Å, and hollows of different stacking aren't told apart.", "search": "The learned potential PET-MAD began 18 scans and 40 guesses with the bonds half made, and refined the lowest, which it also tried at 24 other places. Another learned potential climbed from 32 copies of the lowest tops. DFT tried 2 of the lowest paths, and a lower one may exist. Moves between sites and conformers are taken to be faster than the step. One calculator jumped between all these structures, which is the likely cause of any warning on its trajectory's energy.", "known_errors": ["Against 15 barriers of small molecules on Ru, Rh, Ir and NiAl, derived from measurements (three are those of functionals that match molecular beams, one of them RPBE), the mean absolute error was 0.41 eV (46% of the mean size) in rev-vdW-DF2, 0.50 (55%) in r²SCAN+rVV10, 0.35 (39%) in optB88-vdW and 0.16 (18%) in RPBE. On average rev-vdW-DF2 put the 7 from the gas 0.56 eV (77%) too low, the 5 splittings on the surface 0.29 eV (31%) too low and the 3 recombinations 0.28 eV (22%) too high. In rev-vdW-DF2, 29 differences between them of over 0.2 eV (0.87 on average) were 58% off, and 86% had the right sign. So rev-vdW-DF2 missed our pass mark (0.2 eV and 25%, with differences under 50% off and 85% right in sign). RPBE met it. Trends between faces are barely tested. No measured case had a halogen, a precursor or a large ligand, or was on Mo or a silicide.", "A random 162 steps were searched again on PET-MAD alone, about three times as hard and from another seed. In rev-vdW-DF2 its top was over 0.1 eV lower (about 14% of a typical barrier) in 24, and that much higher in 11. Only 10 of the lower ones were converged saddles that lead to the products, and those were at most 0.5 eV lower.", "As a test of the program alone, VASP made r²SCAN+rVV10 single points on the same structures for 1099 steps of smaller fragments without spin. Its barriers differed from our DFT code's by a mean 0.004 eV (0.6% of their mean size), and by at most 0.03."], "outcome": "The top is a saddle that was converged on DFT's forces, with a negative curvature along its mode. DFT relaxations from its two sides gave the structures before and after it. Those could stop at 0.05 eV/Å, so either may be a shelf and no true minimum.", "top_above_the_reactants_eV": {"rev-vdW-DF2": 0.58, "r²SCAN+rVV10": 0.55, "optB88-vdW": 0.69, "RPBE": 0.78, "range": "0.23 eV, 35% of their mean size (0.14 eV without RPBE)"}, "reaction_energy_eV": {"rev-vdW-DF2": -0.08, "r²SCAN+rVV10": -0.18, "optB88-vdW": 0.03, "RPBE": 0.11, "range": "0.29 eV, of values near zero (0.21 eV without RPBE)", "signs": "differ, but only by RPBE's"}, "rates": {"about": "By transition-state theory, at kT/h over the highest in free energy of the top and the two sides, with no tunnelling, diffusion or count of equivalent paths. Where two fragments meet, a constant is per site, and is to be multiplied by both coverages. The adsorbate's atoms vibrate harmonically on a rigid slab, with imaginary modes and those under 50 cm⁻¹ raised to that, which understates the entropy of what is loosely bound.", "°C": [200, 300, 400], "forward": {"rev-vdW-DF2_zero_point_change_to_the_top_eV": -0.15, "rev-vdW-DF2_prefactor_over_the_top_at_300_°C_per_s": "6.5e+12", "log10_rate_constant_per_s": {"rev-vdW-DF2": [8.1, 9.0, 9.6], "r²SCAN+rVV10": [8.4, 9.3, 9.8], "optB88-vdW": [6.9, 8.0, 8.8], "RPBE": [6.0, 7.3, 8.1], "range": [2.4, 2.0, 1.7], "range_without_RPBE": [1.5, 1.3, 1.0]}}, "backward": {"rev-vdW-DF2_zero_point_change_to_the_top_eV": -0.01, "rev-vdW-DF2_prefactor_over_the_top_at_300_°C_per_s": "8.9e+12", "log10_rate_constant_per_s": {"rev-vdW-DF2": [5.9, 7.2, 8.1], "r²SCAN+rVV10": [5.2, 6.6, 7.6], "optB88-vdW": [5.9, 7.1, 8.0], "RPBE": [5.9, 7.2, 8.1], "range": [0.7, 0.6, 0.5], "range_without_RPBE": [0.7, 0.6, 0.5]}}}, "in_rev-vdW-DF2": {"apart": {"CH2C(O)CHC(CH2)O*": "C to 1 Rh (×3); O to 1 Rh (×2)", "CH2C(O)CHC(CH)O*": "C to 2 Rh; O to 1 Rh (×2); C to 1 Rh (×2)", "H*": "H to 2 Rh"}, "along_the_path": {"before": {"eV_against_the_top_on_the_structures_mesh": -0.59, "parting_C1–H3_Å": 1.11, "bonded": "C to 1 Rh (×3); O to 1 Rh (×2)"}, "top": {"eV_against_the_top_on_the_structures_mesh": 0.0, "parting_C1–H3_Å": 1.61, "bonded": "C to 2 Rh; H to 1 Rh; O to 1 Rh (×2); C to 1 Rh (×2)"}, "after": {"eV_against_the_top_on_the_structures_mesh": -0.55, "parting_C1–H3_Å": 2.55, "bonded": "C to 2 Rh; H to 2 Rh; O to 1 Rh (×2); C to 1 Rh (×2)"}}, "at_the_top": {"bonds_to_the_slab_Å": {"C1–Rh(s)": [2.06, 2.12], "H3–Rh(s)": [1.63], "O5–Rh(s)": [2.09], "C6–Rh(s)": [2.17], "C9–Rh(s)": [2.14], "O12–Rh(s)": [2.05]}, "own_bonds_Å": {"C1–C4": 1.47, "C4–O5": 1.28, "C4–C6": 1.46, "C6–C8": 1.47, "C8–C9": 1.44, "C8–O12": 1.32}, "bader_charge_e": -0.87, "bader_charges_e": {"C1": -0.21, "C4": 0.77, "O5": -1.07, "C6": -0.11, "C8": 0.66, "C9": -0.11, "O12": -1.03}, "work_function_eV": {"clean": 5.15, "with_it": 5.06}, "d_band_centre_of_the_bonded_atoms_when_clean_eV": -1.73, "largest_move_of_a_slab_atom_Å": 0.13, "wavenumbers_cm-1": "810i 96 129 175 231 280 320 329 360 383 412 416 487 599 627 649 683 730 777 856 878 931 946 985 1053 1172 1237 1275 1349 1381 1403 1819 2963 2995 3020 3103", "structure_Å": "C1 0.00 0.00 0.84; H2 0.99 -0.14 1.30; H3 -0.73 -1.21 1.61; C4 -0.70 1.22 1.27; O5 -1.97 1.24 1.42; C6 0.13 2.42 1.44; H7 1.11 2.25 1.89; C8 -0.39 3.78 1.63; C9 -1.77 4.15 1.47; H10 -2.52 3.37 1.59; H11 -2.02 5.11 1.95; O12 0.51 4.70 1.91; Rh(s) 0.33 0.24 -1.24; Rh(s) -1.11 -1.55 0.07; Rh(s) -3.18 0.22 0.05; Rh(s) 0.66 2.79 -0.63; Rh(s) -1.47 4.49 -0.62; Rh(s) 1.02 5.35 0.04"}}, "run_times": ["a search for a fragment's poses with the learned potential PET-MAD (84 atoms): 501 s on 16 vCPUs (AMD EPYC).", "a search for a step's saddles with the learned potential PET-MAD (84 atoms): 636 s on 16 vCPUs (Intel Xeon).", "rev-vdW-DF2 search for a saddle and its ends in our DFT code, with the learned potential PET-MAD choosing the steps (84 atoms): 656 s on 16 vCPUs (AMD EPYC).", "rev-vdW-DF2 relaxation of a slab in our DFT code (72 atoms): 34 s on 16 vCPUs (AMD EPYC).", "rev-vdW-DF2 single point on a slab in our DFT code, with a search for lower electronic states, 3 runs (72 to 84 atoms): 25 to 1,191 s each on 16 vCPUs (AMD EPYC, Intel Xeon).", "r²SCAN+rVV10 single point on a slab in our DFT code, with a search for lower electronic states, 2 runs (72 to 84 atoms): 122 to 178 s each on 16 vCPUs (AMD EPYC).", "optB88-vdW single point on a slab in our DFT code, with a search for lower electronic states, 2 runs (72 to 84 atoms): 38 to 211 s each on 16 vCPUs (AMD EPYC, Intel Xeon).", "RPBE single point on a slab in our DFT code, with a search for lower electronic states, 2 runs (72 to 84 atoms): 29 to 43 s each on 16 vCPUs (AMD EPYC).", "searches for saddles and their ends with a learned potential, and not DFT (84 atoms): 24 s on one shared H100.", "rev-vdW-DF2 force constants of an adsorbate by finite differences in our DFT code, 2 runs (84 atoms): 614 to 930 s each on 16 vCPUs (AMD EPYC, Intel Xeon)."]}